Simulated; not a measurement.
{"formula": "Ti8GaSi2", "space_group": "C2/m", "property": "orbital make-up of the electronic states", "method": {"name": "r²SCAN, with Löwdin's projections of the states", "program": "our DFT code", "known_error": "In our tests on 61 crystals, our DFT code and VASP agreed within 0.05 eV on a centre and 1 point on a share nine times in ten, but another choice of orbitals often changes a share by 10 to 60% of itself, and typically moves a centre by 0.1 eV, or by 0.3 for an early metal's d and 0.7 for a metal's p."}, "notes": ["Our DFT code projects the states on free atoms' orbitals, made orthogonal by Löwdin's method, and our own script averages over energy, so counts and shares are approximate.", "A shell's centre is the mean energy of the middle 80% of its filled states, over all its element's atoms, and its marks are the means around their 10% and 90% points. Its count includes its share of the bonds, so a formally empty shell has one too.", "Energies are from the Fermi level, and states are counted down to −17 eV. A shell may have gaps between its marks, so its centre is a mean and needn't be a level. Weight in a distant band can pull a mark far out, and the centre too.", "Densities of states are of both spins, and are converged to about 5%, except beside narrow peaks and in dips. Those at the Fermi level are averaged over about 0.1 eV, so beside a steep edge they take in its tail.", "The rest of the states lies in shells that aren't named, such as most elements' outer s, or in no orbital, as between the atoms. Most metals' empty p shells aren't projected on, so their neighbours' counts and shares take in part of that weight.", "The remaining notes are on the crystal's structure and ground state.", "r²SCAN can give a metal moments that are too large, or that the real one lacks, and can choose the wrong order."], "values": {"filled_shells": {"Ti 3d": {"electrons_per_atom": 3.0, "centre_eV": -1.41, "lower_mark_eV": -3.8, "upper_mark_eV": -0.4}, "Ga 4s": {"electrons_per_atom": 1.2, "centre_eV": -6.84, "lower_mark_eV": -7.5, "upper_mark_eV": -4.4}, "Ga 4p": {"electrons_per_atom": 2.8, "centre_eV": -2.38, "lower_mark_eV": -4.3, "upper_mark_eV": -0.9}, "Si 3p": {"electrons_per_atom": 3.2, "centre_eV": -3.22, "lower_mark_eV": -4.6, "upper_mark_eV": -1.4}}, "states_at_the_fermi_level_per_eV_per_atom": 0.6, "mean_states_per_eV_per_atom_in_ranges_from_the_fermi_level": {"−1.5 to 0 eV": 1.06, "−0.3 to 0 eV": 0.63, "0 to 0.3 eV": 0.8, "0 to 1.5 eV": 0.96}, "shares_at_the_fermi_level_percent": {"Ti 3d": 89, "Si 3p": 3, "Ga 4p": 2, "the rest": 6}, "states_at_the_fermi_level_per_eV_per_atom_of_its_element": {"Ti 3d": 0.73, "Ga 4s": 0.007, "Ga 4p": 0.12, "Si 3p": 0.094}}, "structure": {"cell": {"a": 13.963, "b": 4.214, "c": 6.796, "beta": 117.72}, "sites": [["Ti", "4i", 0.0932, 0, 0.4462], ["Ti", "4i", 0.1777, 0, 0.9088], ["Ti", "4i", 0.3304, 0, 0.7557], ["Ti", "4i", 0.47, 0, 0.2514], ["Ga", "2a", 0, 0, 0], ["Si", "4i", 0.304, 0, 0.3417]], "relaxed_in": "r²SCAN", "starting_structure": "a calculated one from the Alexandria database"}, "ground_state": {"method": "r²SCAN", "program": "our DFT code", "energy_above_hull_meV_per_atom": 74, "magnetic_order": "antiferromagnetic"}, "notes_on_the_results": {"notes": ["Within 1.5 eV of the Fermi level the density of states, per eV and atom and averaged over about 0.1 eV, is highest (1.46) at −0.80 eV. It stays above half of that from −1.58 to −0.23 eV, which reaches beyond those 1.5 eV. Within 1.5 eV of the Fermi level it is lowest (0.57) at −0.05 eV."]}, "run_times": {"this_property": ["Our DFT code, r²SCAN single point with density of states (22 atoms, 162 k-points, 960-point k-mesh for the density of states, spin-polarised): 2.2 min on 16 vCPUs (AMD EPYC)."]}}